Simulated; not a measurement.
{"material": "WIr on c-BN(001)", "family": "contacts to nitride semiconductors", "design": {"semiconductor": "c-BN", "face": "(001)", "contact": "WIr"}, "name": "WIr on c-BN(001)", "semiconductor": "c-BN", "semiconductor_face": "(001)", "contact": "WIr", "contact_structure": "relaxed from COD 1523681", "contact_space_group": "Pmma", "spin": "none, so any magnetic order is left out", "terminating_element": null, "segregated_element": null, "method": "Periodic cells of alternating semiconductor and contact, each with two interfaces and its own orientation of the contact, which takes the strain. The learned potential PET-MAD chose each cell's endings and arrangement. Our DFT code then relaxed all but the semiconductor's middle in r²SCAN (PAW, 480 eV). A barrier joins r²SCAN's Fermi level to the bulk's HSE06 band edges through the electrostatic potential in that middle, with spin–orbit coupling in the valence edge. It and the interface energy are means of the cell's two interfaces. The interface energy is against the bulk semiconductor and the strained contact, whose strain energy is the learned potential's, at the chemical potentials given, and against the pure element for any added atoms. A relaxation has settled once its forces are under 0.12 eV/Å and the next step promises under 0.03 eV, or once they are under 0.35 eV/Å and two steps have gained under 0.03 eV.", "check_against_measurements": {"summary": "This method failed its comparison with measurements on such contacts. Against published electron barriers of 13 contacts on GaN and AlN, it was 1.16 eV off (root mean square), though studies of n-type and p-type layers differ by more than that among themselves. Within one study, the difference between two contacts was 1.00 eV off, which is worse than the 0.42 eV of predicting none. AlGaN₂, BN, most compounds and interface energies are unchecked. That comparison came before the search was made to favour stoichiometric faces, and a rerun of most of its cases was still worse than predicting none. The calculated gaps of GaN and AlN are 3.15 and 5.61 eV, against a measured 3.43 (Liu et al., MRS Proceedings) and 6.02 (Physical Review B 82, 075208, 2010). So these values are this method's, and aren't known to be a real contact's.", "properties": {}}, "notes": ["with one cell, the barrier is that of the arrangement found, and another search could give a different one", "every interface is clean and at 0 K; the search lets the outer 3 to 4 Å of each crystal mix, which for a reactive metal can take up most or all of the contact, as that may be only 11 Å thick", "the search is short and can miss the lowest arrangement, and the barriers have no image lowering or band bending", "the k-mesh is shifted to leave out the zone's centre, so states at a band's very edge aren't sampled; a negative barrier means that the Fermi level lies in the band, and its size is rough", "VASP supplied the band edges' small steps from the k-mesh to the true extrema, and the spin–orbit shift"], "electron_barrier_eV": 3.77, "hole_barrier_eV": 2.01, "hse06_band_gap_eV": 5.78, "interface_energy_J_per_m2": 4.17, "values_are": "means over the cells", "cells_without_a_result": 0, "barrier_standard_error_eV": 0.27, "barrier_standard_error_is": "from the 0.27 eV by which such a contact's cells usually scatter", "chemical_potentials_against_the_elements_eV": {"B": -1.32, "N": -1.32, "W": -0.3, "Ir": -0.3}, "cells": [{"contact_face": "(110)", "contact_strains_percent": [5.9, -2.5], "area_angstrom2": 26.1, "formula": "B39Ir11N38W11", "electron_barrier_eV": 3.77, "hole_barrier_eV": 2.01, "interface_energy_J_per_m2": 4.17, "rough_electron_barriers_at_the_semiconductors_upper_and_lower_faces_from_the_field_in_its_middle_eV": [3.88, 3.66], "k_mesh": [6, 6, 1], "largest_force_eV_per_angstrom": 0.341, "relaxation_settled": true, "thickest_mixed_layer_angstrom": 0.0, "contact_atoms": 22, "contact_atoms_over_3.6_angstrom_from_the_semiconductors": 14, "structure_from_the_learned_potential": {"lattice_angstrom": [[5.11, 0.0, 0.0], [0.0, 5.11, 0.0], [-0.695, -1.532, 30.777]], "species": ["Ir", "W", "Ir", "W", "Ir", "W", "B", "B", "B", "N", "N", "N", "N", "B", "B", "B", "B", "N", "N", "N", "N", "B", "B", "B", "B", "N", "N", "N", "N", "B", "B", "B", "B", "N", "N", "N", "N", "B", "B", "B", "B", "N", "N", "N", "N", "B", "B", "B", "B", "N", "N", "N", "N", "B", "B", "B", "B", "N", "N", "N", "N", "B", "B", "B", "B", "N", "N", "N", "N", "B", "B", "B", "B", "N", "N", "N", "N", "B", "B", "B", "B", "N", "N", "Ir", "W", "W", "Ir", "Ir", "W", "W", "Ir", "W", "Ir", "W", "Ir", "W", "Ir", "W", "Ir"], "cartesian_positions_angstrom": [[2.992, 5.024, -12.491], [3.775, 2.371, -12.518], [1.084, 1.534, -11.066], [0.119, 4.085, -11.024], [2.667, 3.586, -10.45], [3.721, 1.153, -9.904], [1.212, 1.288, -8.983], [1.047, 3.838, -8.952], [4.088, 3.836, -8.93], [3.859, 2.552, -8.133], [1.256, 0.022, -8.121], [1.247, 2.548, -8.103], [3.852, 5.092, -8.1], [2.576, 2.556, -7.235], [2.567, 5.109, -7.225], [5.09, 2.529, -7.188], [5.093, 0.027, -7.182], [2.553, 3.833, -6.321], [2.559, 1.279, -6.323], [5.106, 3.832, -6.307], [5.107, 1.278, -6.285], [1.278, 3.832, -5.412], [3.83, 3.835, -5.409], [1.285, 1.278, -5.405], [3.826, 1.278, -5.401], [1.284, 5.109, -4.511], [1.281, 2.556, -4.511], [3.833, 5.109, -4.509], [3.829, 2.558, -4.511], [2.556, 2.558, -3.608], [2.559, -0.002, -3.608], [5.111, 2.556, -3.61], [5.115, -0.0, -3.609], [2.555, 3.832, -2.71], [2.555, 1.278, -2.71], [5.11, 3.832, -2.71], [5.11, 1.278, -2.71], [3.832, 1.278, -1.807], [3.832, 3.832, -1.807], [1.278, 1.278, -1.807], [1.278, 3.832, -1.807], [3.832, 2.555, -0.903], [3.832, 5.11, -0.903], [1.278, 2.555, -0.903], [1.278, 5.11, -0.903], [0.0, 0.0, 0.0], [0.0, 2.555, 0.0], [2.555, 0.0, 0.0], [2.555, 2.555, 0.0], [0.0, 1.278, 0.903], [0.0, 3.832, 0.903], [2.555, 1.278, 0.903], [2.555, 3.832, 0.903], [1.278, 3.832, 1.807], [1.278, 1.278, 1.807], [3.832, 3.832, 1.807], [3.832, 1.278, 1.807], [1.278, 5.11, 2.71], [1.278, 2.555, 2.71], [3.832, 5.11, 2.71], [3.832, 2.555, 2.71], [2.557, 2.555, 3.608], [2.556, -0.003, 3.607], [-0.001, 2.555, 3.608], [0.0, -0.001, 3.61], [2.561, 1.274, 4.506], [2.553, 3.83, 4.511], [5.112, 3.831, 4.509], [-0.002, 1.279, 4.512], [1.284, 1.274, 5.395], [3.832, 3.831, 5.401], [1.278, 3.834, 5.411], [3.833, 1.275, 5.414], [1.283, 0.02, 6.305], [1.29, 2.534, 6.307], [3.828, 5.088, 6.31], [3.834, 2.572, 6.315], [2.546, 0.048, 7.186], [2.552, 2.526, 7.197], [5.114, 5.091, 7.246], [0.027, 2.535, 7.249], [0.162, 3.806, 8.088], [4.968, 1.247, 8.094], [2.179, 3.938, 8.951], [3.11, 1.364, 9.09], [4.75, 3.513, 10.04], [0.477, 0.919, 10.116], [2.322, 2.609, 11.324], [3.062, 0.023, 11.361], [4.789, 1.921, 12.487], [0.471, 4.478, 12.459], [3.094, 3.75, 13.666], [2.296, 1.201, 13.665], [4.806, 0.464, 14.863], [0.468, 3.009, 14.849], [3.085, 2.323, 16.001], [2.279, 4.871, 15.972], [4.796, 4.079, 17.236], [0.466, 1.541, 17.277]]}, "structure_relaxed_in_r2scan": {"lattice_angstrom": [[5.11, 0.0, 0.0], [0.0, 5.11, 0.0], [-0.703, -1.526, 30.713]], "species": ["Ir", "W", "Ir", "W", "Ir", "W", "B", "B", "B", "N", "N", "N", "N", "B", "B", "B", "B", "N", "N", "N", "N", "B", "B", "B", "B", "N", "N", "N", "N", "B", "B", "B", "B", "N", "N", "N", "N", "B", "B", "B", "B", "N", "N", "N", "N", "B", "B", "B", "B", "N", "N", "N", "N", "B", "B", "B", "B", "N", "N", "N", "N", "B", "B", "B", "B", "N", "N", "N", "N", "B", "B", "B", "B", "N", "N", "N", "N", "B", "B", "B", "B", "N", "N", "Ir", "W", "W", "Ir", "Ir", "W", "W", "Ir", "W", "Ir", "W", "Ir", "W", "Ir", "W", "Ir"], "cartesian_positions_angstrom": [[2.982, 5.041, -12.447], [3.782, 2.366, -12.542], [1.024, 1.547, -11.076], [0.081, 4.09, -11.04], [2.64, 3.532, -10.479], [3.755, 1.126, -9.912], [1.242, 1.294, -8.982], [1.081, 3.85, -8.976], [4.03, 3.836, -8.944], [3.855, 2.553, -8.142], [1.262, 0.019, -8.128], [1.263, 2.557, -8.117], [3.847, 5.073, -8.113], [2.575, 2.562, -7.244], [2.568, 5.112, -7.239], [5.094, 2.528, -7.212], [5.097, 0.024, -7.202], [2.562, 3.839, -6.325], [2.566, 1.281, -6.334], [5.103, 3.83, -6.316], [5.107, 1.278, -6.299], [1.278, 3.831, -5.428], [3.833, 3.833, -5.409], [1.287, 1.278, -5.423], [3.83, 1.282, -5.411], [1.285, 5.109, -4.522], [1.277, 2.555, -4.523], [3.832, 5.114, -4.511], [3.826, 2.556, -4.506], [2.547, 2.554, -3.609], [2.555, 0.001, -3.61], [5.112, 2.555, -3.612], [5.116, -0.0, -3.614], [2.555, 3.832, -2.71], [2.555, 1.278, -2.71], [5.11, 3.832, -2.71], [5.11, 1.278, -2.71], [3.832, 1.278, -1.807], [3.832, 3.832, -1.807], [1.278, 1.278, -1.807], [1.278, 3.832, -1.807], [3.832, 2.555, -0.903], [3.832, 5.11, -0.903], [1.278, 2.555, -0.903], [1.278, 5.11, -0.903], [0.0, 0.0, 0.0], [0.0, 2.555, 0.0], [2.555, 0.0, 0.0], [2.555, 2.555, 0.0], [0.0, 1.278, 0.903], [0.0, 3.832, 0.903], [2.555, 1.278, 0.903], [2.555, 3.832, 0.903], [1.278, 3.832, 1.807], [1.278, 1.278, 1.807], [3.832, 3.832, 1.807], [3.832, 1.278, 1.807], [1.278, 5.11, 2.71], [1.278, 2.555, 2.71], [3.832, 5.11, 2.71], [3.832, 2.555, 2.71], [2.554, 2.559, 3.616], [2.556, 0.005, 3.614], [0.001, 2.562, 3.614], [-0.0, 0.0, 3.617], [2.56, 1.28, 4.513], [2.557, 3.838, 4.515], [5.116, 3.835, 4.521], [-0.002, 1.284, 4.508], [1.274, 1.296, 5.404], [3.83, 3.839, 5.424], [1.285, 3.847, 5.429], [3.84, 1.286, 5.422], [1.275, 0.04, 6.311], [1.281, 2.548, 6.327], [3.819, 5.102, 6.324], [3.834, 2.576, 6.329], [2.537, 0.11, 7.183], [2.551, 2.483, 7.187], [5.108, 5.094, 7.255], [0.016, 2.539, 7.268], [0.177, 3.819, 8.107], [4.935, 1.248, 8.118], [2.172, 3.968, 8.971], [3.083, 1.387, 9.091], [4.734, 3.529, 10.05], [0.476, 0.912, 10.118], [2.287, 2.612, 11.322], [3.044, 0.025, 11.34], [4.749, 1.931, 12.477], [0.457, 4.496, 12.444], [3.051, 3.787, 13.635], [2.267, 1.225, 13.651], [4.768, 0.507, 14.808], [0.441, 3.043, 14.813], [3.069, 2.331, 15.96], [2.236, 4.886, 15.936], [4.782, 4.143, 17.194], [0.462, 1.602, 17.197]]}}], "notes_on_the_results": {"known_limit": "This design's search didn't favour stoichiometric faces.", "notes": ["the chemical potentials given are in the middle of the range that the two crystals allow; the search could add or remove atoms at those, as if from a reservoir, and the interface energy includes what that gained; had the two crystals been their only source, with pure elements left over, the same cells would give about 4.6 J/m², or less if those elements reacted in turn"]}, "run_times": ["structure search with the learned potential PET-MAD, 2 runs (99 to 223 atoms): 842 to 1,349 s each on 16 vCPUs (AMD EPYC).", "r²SCAN relaxation in our DFT code (99 atoms): 202 s on 16 vCPUs (AMD EPYC).", "r²SCAN single point in our DFT code (99 atoms): 166 s on 16 vCPUs (AMD EPYC)."]}